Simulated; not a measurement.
{"property": "XPS core-level shifts at a defect", "host": "wurtzite BeO", "formula": "BeO", "space_group": "P6_3mc", "defect": "a vacancy of O next to an interstitial H", "symbol": "v_O–H_i(-1)", "charge": -1, "series": ["Core-level shifts of the host's atoms around an interstitial guest next to a vacancy of O in wurtzite BeO"], "method": "Every value is calculated by DFT, and not measured, in the plane-wave PAW program VASP 6.6.1. The cell has 224 sites, on a lattice from r²SCAN in our DFT code, with one mean-value k-point, a cutoff of 410 eV and the PAW files Be_GW, H and O. The start is the lowest state of this charge in an earlier search of many sites, shapes and spins, in r²SCAN and HSE06. Its relaxation is in the meta-GGA r²SCAN, as a closed shell. That state's bonds, charges and core levels are used to choose at most three atoms, within 5.5 Å of the defect. On that structure, r²SCAN, the screened hybrid HSE06 and the GGA PBEsol give each one's binding energy as the difference of two total energies (ΔSCF), without and with a whole core hole. Its electron leaves the cell, the valence electrons relax, and the atoms and the other core electrons are held. The hole has no spin, and there is no spin–orbit coupling. Such an energy holds a constant of the PAW file, so only its shift is given, from a reference in the same supercell. Our own code aligns each cell with the perfect one by its far atoms' core levels, and takes out the potential of a charged defect's images, as Kumagai and Oba's point charges (Phys. Rev. B 89, 195205) in the crystal's calculated static permittivity. Bader charges are from critic2, with the smooth valence density summed in the whole density's basins, so they can differ from all-electron ones. The warm-ups start from neutral atoms' density, which in a charged cell draws a harmless warning from VASP's mixer (BRMIX).", "definitions": "A positive shift is to a higher binding energy. It's that between two peaks of one sample, with one Fermi level, in the limit of few defects. A defect that moves the Fermi level also moves all the peaks together, which isn't counted. A charged defect's own potential is counted, with no screening by free carriers or by a nearby defect of the other sign. The initial-state part is from the Kohn–Sham core level in the ground state, and the screening part is the rest, which is negative where the electrons screen the hole better than at the reference. The final state is the one that an SCF with a closed shell reached, and there are no satellites, widths or intensities. Few atoms lie beside a dilute defect, so a shift doesn't show that its peak could be seen. A small v is a vacancy.", "lab_check": "This method missed its lab check, whose mark was a mean miss of 25%. On 36 shifts of a host's atom with one or two known bonds changed, r²SCAN's mean miss was 0.63 eV, or 56% of the measured shifts' mean size (59% in HSE06 and 52% in PBEsol). Of the 34 that were measured at 0.3 eV or more, it gave 33 the right sign and 1 almost no shift, but it gave the smaller shift of Si–H in silicon the wrong sign. All are lines of O, C, Si, Ge or As, so no metal's line was checked, and none was measured at a lone defect in a bulk crystal. They are of the same bond at a surface, at an interface or in a film, where its strain, screening and charge differ. Our shift was too large in 13 of the 14 where our defect was charged (mostly O–H), and too small in 15 of the 22 where it was neutral. On 6 shifts between two forms of a guest, mostly in heavily doped or implanted samples, r²SCAN's mean miss was 2.55 eV (89%), with every sign right. Most of that miss is from two shifts in SiO₂ between forms of opposite charge, which it made about 2.5 times too large.", "known_error": "In our tests in r²SCAN, a cell about twice as large moved 35 shifts at 16 charged defects by a mean 0.02 eV (1.5% of their mean size) and at most 0.08, and 12 shifts at 6 neutral ones by a mean 0.04 eV (6%) and at most 0.15, at a deep defect in silicon. A cutoff of 600 eV with harder PAW files for the light elements moved 20 shifts by a mean 0.01 eV (0.7%). Like atoms' core levels in the perfect cells differ by up to 0.04 eV, and mostly by under 0.01, so a shift of under 0.1 eV means little. Searching 61 defects again, with three times the random moves, found a lower state at 7 of their 183 stable charges (4%).", "notes": ["H has no core level.", "For Be 1s, r²SCAN's initial-state shifts are rough, and so are its screening parts. The whole shifts aren't affected."], "lines": [{"line": "Be 1s", "atom": "Be2", "which": "the Be whose bonds the defect changes most, or one of several such, which is on or near a site of its own, 1.4 Å from the nearest part of the defect", "neighbours_in_r²SCAN": "1 H at 1.36 Å and 3 O at 1.70 to 1.81 Å", "Bader_charge_in_r²SCAN_e": 1.67, "against": "the line of Be in the perfect crystal", "shift_eV": {"r²SCAN": -1.41, "HSE06": -1.3, "PBEsol": -1.33}, "agreement_between_methods": "The three methods agree on the sign. They span 0.11 eV, or 8% of their mean size.", "alignment_and_images_included_in_r²SCAN_eV": -0.52, "reference_sites_in_r²SCAN": [{"neighbours": "4 O at 1.64 to 1.65 Å", "Bader_charge_e": 1.72}]}, {"line": "O 1s", "atom": "O9", "which": "of the O at and around the defect, the one with the largest initial-state shift, which is on or near a site of its own, 2.0 Å from the nearest part of the defect", "neighbours_in_r²SCAN": "4 Be at 1.58 to 1.70 Å", "Bader_charge_in_r²SCAN_e": -1.72, "against": "the line of O in the perfect crystal", "shift_eV": {"r²SCAN": -1.15, "HSE06": -1.15, "PBEsol": -1.12}, "agreement_between_methods": "The three methods agree on the sign. They span 0.03 eV, or 3% of their mean size.", "parts_in_r²SCAN_eV": {"initial_state": -1.04, "screening": -0.11}, "alignment_and_images_included_in_r²SCAN_eV": -0.5, "reference_sites_in_r²SCAN": [{"neighbours": "4 Be at 1.64 to 1.65 Å", "Bader_charge_e": -1.72}]}, {"line": "Be 1s", "atom": "Be19", "which": "of the Be at and around the defect, the one with the largest initial-state shift, which is on or near a site of its own, 3.1 Å from the nearest part of the defect", "neighbours_in_r²SCAN": "4 O at 1.60 to 1.65 Å", "Bader_charge_in_r²SCAN_e": 1.72, "against": "the line of Be in the perfect crystal", "shift_eV": {"r²SCAN": -0.76, "HSE06": -0.76, "PBEsol": -0.75}, "agreement_between_methods": "The three methods agree on the sign. They span 0.01 eV, or 1% of their mean size.", "alignment_and_images_included_in_r²SCAN_eV": -0.5, "reference_sites_in_r²SCAN": [{"neighbours": "4 O at 1.64 to 1.65 Å", "Bader_charge_e": 1.72}]}], "structure_in_r²SCAN": {"shape": "One H lies between the sites, with 3 Be at 1.36 to 1.57 Å. A 4-fold site of O is empty, 1.70 Å from the H.", "largest_force_eV_per_Å": 0.03, "triplet_above_the_closed_shell_at_this_structure_and_k_point_eV": 3.56, "nearest_and_most_shifted_atoms": {"columns": "atom, x, y and z (Å from the defect's middle), Bader charge (e), and initial-state shift (eV; Be 1s and O 1s) from its own site in the perfect crystal, or for one of the defect's own atoms from its reference", "rows": ["H1 0.000 -0.705 0.476 -1.00 –", "Be2 -1.167 -0.123 0.076 +1.67 -0.55", "Be3 1.168 -0.124 0.077 +1.66 -0.55", "Be4 0.000 2.192 -0.012 +0.96 -0.56", "Be5 0.000 -2.225 0.081 +1.73 -0.40", "Be6 0.000 0.739 -2.058 +1.22 -0.60", "O7 1.392 -0.049 1.785 -1.72 -0.84", "O8 -1.392 -0.049 1.785 -1.72 -0.84", "O9 -1.439 -1.682 -0.557 -1.72 -1.04", "O10 1.439 -1.682 -0.556 -1.72 -1.03", "O11 0.000 -2.413 1.753 -1.72 -0.66", "Be12 0.000 0.698 2.247 +1.72 -0.56", "Be13 -1.350 -1.613 2.257 +1.72 -0.52", "Be14 1.350 -1.613 2.258 +1.72 -0.52", "O15 -0.001 2.247 1.689 -1.74 -0.52", "O16 1.338 -0.064 -2.663 -1.74 -0.57", "O17 -2.687 0.702 -0.469 -1.74 -0.82", "O18 2.687 0.702 -0.470 -1.74 -0.82", "Be19 -1.362 -1.631 -2.150 +1.72 -0.73", "O20 0.000 -3.941 -0.471 -1.72 -0.78"]}, "primitive_cell_Å": ["2.6907 0.0000 0.0000", "-1.3454 2.3303 0.0000", "0.0000 0.0000 4.3706"], "supercell_matrix": [[-3, -5, 1], [-5, -3, -1], [4, 1, -2]], "nearest_image_Å": 12.5}, "run_times": ["r²SCAN relaxation in VASP, with core levels and a triplet's single point (224 atoms): 857 s on 16 vCPUs (AMD EPYC).", "r²SCAN relaxation of the perfect cell in VASP, with core levels (224 atoms): 248 s on 16 vCPUs (AMD EPYC).", "r²SCAN single point in VASP, and its Bader charges in critic2, 2 runs (224 atoms): 323 to 473 s each on 16 vCPUs (AMD EPYC, Intel Xeon).", "r²SCAN single points without a core hole and with each, in VASP, from a semilocal warm-up, 3 runs (224 atoms): 400 to 573 s each on 16 vCPUs (AMD EPYC).", "HSE06 single point without a core hole, in VASP, from a semilocal warm-up, 2 runs (224 atoms): 778 to 876 s each on 16 vCPUs (AMD EPYC, Intel Xeon).", "HSE06 single point with a core hole, in VASP, from a semilocal warm-up, 5 runs (224 atoms): 657 to 1,079 s each on 16 vCPUs (AMD EPYC).", "PBEsol single points without a core hole and with each, in VASP, from a semilocal warm-up, 3 runs (224 atoms): 211 to 412 s each on 16 vCPUs (AMD EPYC).", "PBEsol single point without a core hole, in VASP, from a semilocal warm-up (224 atoms): 63 s on 16 vCPUs (AMD EPYC)."]}